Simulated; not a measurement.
{"formula": "CaAg2MgCl6", "space_group": "R3", "property": "relaxed structure and formation energy", "method": {"name": "r²SCAN", "program": "dft", "known_error": "On oxides and halides in our tests, it missed measured formation enthalpies by 0.07 eV per atom and volumes by 1% on average. Its competing phases and elements may have used any of our builds. Put on one zero, their energies agreed within 0.13 meV per atom in nine of ten, but about one magnetic run in fifty ended in another state."}, "notes": ["A learned potential took the relaxation's first steps, and DFT finished it. No distortion of lower symmetry was looked for, except any that an order of spins or orbitals brings, so the crystal may be unstable against one.", "The hull is built from a list of measured and predicted phases of these elements, in the same method. Most of those were relaxed by a learned potential and then loosely by DFT, which in a few left the potential's cell as it was.", "In our tests the cohesive energies of 22 transition metals missed by 0.4 eV per atom on average, and a compound carries its elements' errors in proportion.", "A label such as Ag1 counts that element's sites, in the structure's order.", "The formation energy is relative to fcc Ag, fcc Ca, hcp Mg and Cl₂ molecules.", "Our list of phases has no other structure of this formula, so none was compared.", "r²SCAN puts Cu's and Ag's filled d levels too high, so such a compound's gap is typically 1 to 2 eV too narrow, and can close."], "structure": {"cell": {"a": 6.759, "c": 18.026}, "sites": [["Ag", "3a", 0, 0, 0], ["Ag", "3a", 0, 0, 0.4943], ["Ca", "3a", 0, 0, 0.2041], ["Mg", "3a", 0, 0, 0.7022], ["Cl", "9b", 0.0066, 0.3709, 0.4441], ["Cl", "9b", 0.0459, 0.6838, 0.2834]], "relaxed_in": "r²SCAN", "before_relaxation": {"source": "a calculated one from the Alexandria database", "space_group": "R3", "cell": {"a": 6.807, "c": 18.258}, "sites": [["Ag", "3a", 0, 0, 0], ["Ag", "3a", 0, 0, 0.4947], ["Ca", "3a", 0, 0, 0.2036], ["Mg", "3a", 0, 0, 0.7017], ["Cl", "9b", 0.0067, 0.3706, 0.4438], ["Cl", "9b", 0.046, 0.6841, 0.2832]]}}, "values": {"formation_energy_eV_per_atom": -1.707, "energy_above_hull_meV_per_atom": 21, "cohesive_energy_eV_per_atom": 3.44, "band_gap_eV": 3.48, "gap_is_direct": true, "least_direct_gap_eV": 3.48, "density_g_per_cm3": 3.44, "volume_Å3_per_atom": 23.77, "magnetic_order": "none", "dimensions_of_bonding": 3, "is_polar": true, "nearest_neighbours_Å": {"Mg–Cl": 2.51, "Ag–Cl": 2.63, "Ca–Cl": 2.71}, "neighbours": {"Ag1": "6 Cl (3 at 2.63 and 3 at 2.96 Å) [AgCl₆ octahedron, uneven bonds, angles 78 to 109°]", "Ag2": "6 Cl (3 at 2.64 and 3 at 2.98 Å) [AgCl₆ octahedron, uneven bonds, angles 71 to 109°]", "Ca": "6 Cl (3 at 2.71 and 3 at 2.76 Å) [CaCl₆ octahedron, angles 87 to 95°]", "Mg": "6 Cl (3 at 2.51 and 3 at 2.53 Å) [MgCl₆ octahedron, angles 87 to 94°]", "Cl1": "1 Mg at 2.51 Å, 2 Ag at 2.64 and 2.96 Å and 1 Ca at 2.76 Å", "Cl2": "1 Mg at 2.53 Å, 2 Ag at 2.63 and 2.98 Å and 1 Ca at 2.71 Å"}, "shortest_distances_of_other_pairs_Å": {"Ag–Ca": 3.68, "Ag–Mg": 3.75}, "lowest_mixture_of_other_formulas": [{"formula": "AgCl", "space_group": "Fm-3m", "share_of_atoms": 0.4, "formation_energy_eV_per_atom": -0.642, "structure_is_from": "the Materials Project"}, {"formula": "CaCl2", "space_group": "Pbcn", "share_of_atoms": 0.3, "formation_energy_eV_per_atom": -2.74, "structure_is_from": "the Materials Project"}, {"formula": "MgCl2", "space_group": "R-3m", "share_of_atoms": 0.3, "formation_energy_eV_per_atom": -2.164, "structure_is_from": "the Materials Project"}], "energy_above_that_mixture_meV_per_atom": 21}, "notes_on_the_results": {"notes": ["Through its 6 Cl, Ag1 shares a face with 1 Ca, edges with 3 Mg, and corners with 6 Ag (Ag–Cl–Ag 120 to 125°) and 3 Ca. Through its 6 Cl, Ag2 shares a face with 1 Mg, edges with 3 Ca, and corners with 6 Ag (Ag–Cl–Ag 120 to 125°) and 3 Mg. Through its 6 Cl, Ca shares a face with 1 Ag, edges with 3 Ag, and corners with 3 Ag and 6 Mg. Through its 6 Cl, Mg shares a face with 1 Ag, edges with 3 Ag, and corners with 3 Ag and 6 Ca.", "No moments survive from a start with parallel spins.", "The band gap is direct, at Γ."]}, "run_times": {"relaxation_and_ground_state": ["The learned potential PET-MAD, first guess at the structure, which DFT may not use (10 atoms): 11 s on 4 vCPUs (Intel Xeon).", "r²SCAN single point, 2 runs (10 atoms): 14 s (50 k-points, spin-polarised) and 20 s (196 k-points) on 4 vCPUs (Intel Xeon).", "r²SCAN relaxation (10 atoms, 50 k-points, 4 steps): 12 s on 4 vCPUs (Intel Xeon).", "r²SCAN single point with band energies, 2 runs (10 atoms, 50 k-points): 9 s (bands at 3 k-points) and 21 s (bands at 40 k-points) on 4 vCPUs (Intel Xeon).", "Together these used 5.8 vCPU-minutes."]}}